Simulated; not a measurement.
{"conductor": "NiAl (CsCl type)", "grain_boundary": "asymmetric 33.6° boundary (-2 -13 5)/(-3 -3 2) (Σ33)", "series": ["Asymmetric high-angle grain boundaries in NiAl (CsCl type)", "The asymmetric 33.6° boundary (-2 -13 5)/(-3 -3 2) (Σ33) in cubic conductors"], "method_of_the_energies": "Plane-wave PAW DFT in our DFT code, at 0 K, without vibrations or spin–orbit coupling. The periodic cell has 322 atoms, and two boundaries about 17 Å apart, which an inversion makes alike. r²SCAN relaxed its atoms (to 0.015 eV/Å, on a coarser mesh, and without the program's test for saddles) and its third vector. The energies are single points on a mesh of 16 k-points in the whole zone, in a single layer along the normal, with a Gaussian smearing of 0.15 eV extrapolated to none, and with the search for lower electronic states on. Those in PBEsol and RPBE are on r²SCAN's structures, scaled evenly to each method's own bulk volume. The plane waves fade out smoothly around 480 eV in r²SCAN, 450 eV in PBEsol and 450 eV in RPBE. The boundary's energy is the excess over the perfect crystal, on the same k-points in the plane, so that much of their error cancels.", "method_of_the_resistance": "Landauer transmission at zero bias between two semi-infinite perfect crystals, from plane-wave PAW DFT in our DFT code, in r²SCAN, PBEsol and LAK (the meta-GGA of Lebeda, Aschebrock and Kümmel), all on one structure. The junction's potential comes from a slab of 462 atoms, with about 15 Å or more of each crystal, k-points that span 38 Å or more, a Gaussian smearing of 0.1 eV and no search for lower electronic states. Each crystal's potential comes from a bulk run of its own. The plane waves fade out smoothly around 480 eV in r²SCAN, 360 eV in PBEsol and 570 eV in LAK. The conductance per area, G, is averaged over the electrons' energies at 300 K, with the atoms at rest, and is summed over 42 inequivalent k-points in r²SCAN, on a fixed mesh of 10×8. With G₁ and G₂ the perfect crystals' ballistic conductances, the specific resistance is 1/G − (1/G₁ + 1/G₂)/2, a formula that takes the arriving electrons' directions to be randomised. 1 fΩ m² is 10⁻¹⁵ Ω m². The junction is one boundary of the periodic cell, cut midway to the next on each side, and not relaxed again. The program's second, refined self-consistent run was left out.", "structure_found_by": "Learned potentials only proposed the structures. 4 independent searches, and one more from their best, made 13,645 trials on the learned NEP89 and PET-MAD-XS, many with annealing, that varied the grains' slide and the boundary's number of atoms, and exchanged unlike atoms, at the crystal's own composition. The learned PET-MAD ranked the best, and another learned potential annealed the lowest again. r²SCAN relaxed 12 candidates, and this is the lowest that ended soundly, as the relaxation's mesh ranked them. No larger repeat was tried, and the search kept the boundary to a layer about 10 Å thick.", "tests": "These tests began from our usual meshes, which have a single layer of k-points along the normal. We tested one randomly drawn high-angle boundary in each of nine conductors, in r²SCAN. Grains about 1.7 times as thick changed the energy by at most 3%. Outside MoSi2, they changed the resistance by 4% in Cu and by under 2% in the rest. In six, 18 Å of each crystal in place of 11, and a finer sum over k-points, each changed the resistance by under 1%. MoSi2's changed by 7% with a longer slab and by 2% with a finer sum. Searches twice as long, from other seeds, changed the energy by at most 1.9% for eight boundaries in elemental metals and eight in compounds, but two of their resistances by 5 and 9%. For one boundary each in CoAl, RhAl, IrAl, NiSi and NiSi2, 22 Å of each crystal in place of 15 changed the resistance by at most 0.4%, though a crystal's potential had strayed by up to 0.5 eV. On 15 ordered grain boundaries in 11 conductors, 25 Å of each crystal in the slab changed the resistance by at most 0.5%. As a second code, SIESTA with TBtrans repeated 21 of our smaller general boundaries and faults in PBEsol, on the same structures and by the same formula. Of those, 9 had guests, and all were drawn at random. Our DFT code's whole resistance differed from SIESTA's by a median 0.9%, and by at most 19%.", "lab_check": "We found no usable measurement of the resistance of a boundary or fault in such a compound. On elemental metals' clean boundaries this method missed its lab check, as in earlier studies, since real polycrystals resisted up to several times as much. These energies haven't been compared with measurements.", "geometry": {"chosen": "At random, from the boundaries with unlike planes on the two sides that fit a small periodic cell, are turned by over 15° and lie over 10° from a symmetric one, leaving out those near Σ3 to Σ11. It stands for a general boundary, but isn't a draw from a real film's.", "lower grain": {"plane": "(-2 -13 5)", "along_x": "[-1 -1 -3]"}, "upper grain": {"plane": "(-3 -3 2)", "along_x": "[-1 -1 -3]"}, "disorientation_deg": 33.6, "that_smallest_equivalent_rotation's_axis_from_the_boundary's_normal_deg": 90, "sigma": 33, "largest_strain_of_either_grain_in_the_plane_percent": 0.0, "r²SCAN_lattice_constants_A": [2.864, 2.864, 2.864]}, "energy_J_m2": {"r²SCAN": 1.29, "PBEsol": 1.21, "RPBE": 1.06}, "resistance": {"r²SCAN": {"specific_resistance_fOhm_m2": 0.911, "conductance_per_fOhm_m2": 0.5339, "perfect_crystal's_ballistic_conductance_per_fOhm_m2": {"lower grain": 1.01, "upper grain": 1.07}, "percent_of_channels_reflected": {"lower grain": 47.3, "upper grain": 50.0}, "percent_that_must_reflect_for_want_of_a_channel_at_the_same_wavevector_of_this_cell": {"lower grain": 2.0, "upper grain": 7.0}, "change_in_the_resistance_on_every_other_k_point_percent": 1.1}, "PBEsol": {"specific_resistance_fOhm_m2": 0.88, "conductance_per_fOhm_m2": 0.5442, "perfect_crystal's_ballistic_conductance_per_fOhm_m2": {"lower grain": 1.02, "upper grain": 1.07}, "percent_of_channels_reflected": {"lower grain": 46.5, "upper grain": 49.3}, "percent_that_must_reflect_for_want_of_a_channel_at_the_same_wavevector_of_this_cell": {"lower grain": 2.0, "upper grain": 7.0}, "change_in_the_resistance_on_every_other_k_point_percent": 1.3}, "LAK": {"specific_resistance_fOhm_m2": 0.955, "conductance_per_fOhm_m2": 0.5209, "perfect_crystal's_ballistic_conductance_per_fOhm_m2": {"lower grain": 1.01, "upper grain": 1.07}, "percent_of_channels_reflected": {"lower grain": 48.4, "upper grain": 51.1}, "percent_that_must_reflect_for_want_of_a_channel_at_the_same_wavevector_of_this_cell": {"lower grain": 2.0, "upper grain": 7.0}, "change_in_the_resistance_on_every_other_k_point_percent": 0.5}}, "its_range_across_methods_as_percent_of_their_mean": 8.2, "resistivity_that_one_such_boundary_across_a_line_every_10_nm_would_add_uOhm_cm": {"r²SCAN": 9.11, "PBEsol": 8.8, "LAK": 9.55}, "resistance_over_that_of_a_wall_that_scatters_every_electron_at_random": {"r²SCAN": 0.95, "PBEsol": 0.92, "LAK": 0.99}, "copper_by_the_same_methods": {"of": "the same boundary", "specific_resistance_fOhm_m2": {"r²SCAN": 0.208, "PBEsol": 0.207, "LAK": 0.214}, "this_one's_over_that": {"r²SCAN": 4.4, "PBEsol": 4.3, "LAK": 4.5}}, "another_form_of_this_boundary": {"about": "In r²SCAN, the next form, as the relaxation's mesh ranked them.", "energy_J_m2": 1.3, "specific_resistance_fOhm_m2": 0.921}, "the_boundary": {"about": "In r²SCAN, against the perfect crystal with as many atoms. An atom is disturbed if its dozen or so nearest neighbours lie, as a root mean square, over 0.25 Å from their places on either side, where one of the wrong element counts as missing.", "repeat's_area_A2": 115.4, "excess_volume_A3_per_A2": 0.32, "disturbed_atoms_per_nm2": 44.2, "thickness_of_their_layer_A": 6.0, "change_in_pairs_within_2.67_A_per_nm2": {"Al–Al": 5.2, "Al–Ni": -32.9, "Ni–Ni": 12.1}, "shortest_distances_A": {"Al–Al": {"here": 2.47, "in_the_bulk": 2.86}, "Al–Ni": {"here": 2.33, "in_the_bulk": 2.48}, "Ni–Ni": {"here": 2.37, "in_the_bulk": 2.86}}, "roomiest_hole's_distance_to_its_atoms_A": {"here": 2.01, "in_the_bulk": 1.6}}, "structure": {"repeat_in_the_plane_A": [[9.498, 0.0, 0.0], [0.0, 12.1499, 0.0]], "lower_crystal": {"fills_the_heights_below_A": 0.0, "vectors_A": [[-9.498, 0.0, 0.0], [0.0, -12.1499, 0.0], [-4.3173, 4.725, 0.2035]], "atoms_A": [["Ni", 2.159, 9.787, -0.102], ["Al", 0.0, 10.462, -1.119]]}, "atoms_between_A": [["Ni", 7.345, 2.367, 0.076], ["Al", 2.588, 2.372, 0.09], ["Ni", 3.019, 7.075, 0.301], ["Al", 7.771, 7.096, 0.307], ["Ni", 8.209, 11.806, 0.498], ["Al", 3.449, 11.808, 0.515], ["Al", 8.644, 4.391, 0.698], ["Ni", 3.89, 4.393, 0.728], ["Al", 4.315, 9.097, 0.93], ["Ni", 9.072, 9.128, 0.938], ["Ni", 4.742, 1.695, 1.093], ["Al", -0.005, 1.678, 1.119], ["Ni", 0.44, 6.415, 1.328], ["Al", 5.179, 6.421, 1.33], ["Ni", 5.622, 11.13, 1.517], ["Al", 0.855, 11.142, 1.541], ["Al", 6.057, 3.707, 1.714], ["Ni", 1.308, 3.702, 1.725], ["Al", 1.727, 8.447, 1.948], ["Ni", 6.48, 8.443, 1.958], ["Al", 6.908, 1.022, 2.099], ["Ni", 2.156, 1.027, 2.135], ["Ni", 7.36, 5.746, 2.344], ["Al", 2.593, 5.724, 2.348], ["Ni", 3.013, 10.45, 2.555], ["Al", 7.769, 10.46, 2.565], ["Ni", 8.23, 3.051, 2.714], ["Al", 3.456, 3.029, 2.752], ["Al", 8.643, 7.772, 2.946], ["Ni", 3.849, 7.766, 2.985], ["Al", 4.299, 0.353, 3.114], ["Ni", 9.036, 0.316, 3.198], ["Ni", 4.782, 5.033, 3.348], ["Al", 0.028, 5.044, 3.354], ["Al", 5.148, 9.75, 3.571], ["Ni", 0.416, 9.789, 3.607], ["Al", 0.872, 2.354, 3.757], ["Ni", 5.594, 2.344, 3.759], ["Ni", 1.295, 7.122, 3.942], ["Al", 6.057, 7.105, 3.946], ["Ni", 6.429, 11.834, 4.093], ["Al", 1.701, 11.823, 4.125], ["Al", 6.947, 4.359, 4.351], ["Ni", 2.176, 4.328, 4.407], ["Ni", 7.376, 9.097, 4.609], ["Al", 7.73, 1.705, 4.697], ["Al", 2.635, 9.107, 4.738], ["Ni", 3.014, 1.667, 4.817], ["Ni", 8.234, 6.406, 4.94], ["Al", 3.473, 6.373, 4.947], ["Ni", 3.808, 11.248, 5.08], ["Al", 8.52, 11.264, 5.338], ["Ni", 9.071, 3.622, 5.383], ["Al", 4.332, 3.696, 5.398], ["Al", 0.085, 8.402, 5.673], ["Ni", 4.782, 8.215, 5.711], ["Ni", 0.579, 1.035, 5.789], ["Al", 5.264, 0.961, 5.845], ["Ni", 5.698, 5.724, 5.863], ["Al", 0.959, 5.773, 5.909], ["Al", 5.909, 10.449, 6.0], ["Ni", 1.179, 10.558, 6.062], ["Ni", 6.414, 3.272, 6.509], ["Al", 1.684, 3.254, 6.611], ["Al", 6.912, 7.671, 6.707], ["Al", 8.102, 5.114, 7.019], ["Ni", 3.29, 5.156, 7.025], ["Ni", 3.647, 9.821, 7.086], ["Ni", 8.194, 9.635, 7.092], ["Al", 2.624, 12.133, 7.126], ["Al", 8.391, 1.929, 7.181], ["Ni", 3.74, 2.183, 7.205], ["Al", 2.539, 7.609, 7.379], ["Ni", 7.074, 11.872, 7.556], ["Al", 5.799, 5.513, 8.179], ["Ni", 1.222, 9.53, 8.197], ["Al", 9.43, 11.635, 8.242], ["Ni", 1.097, 5.625, 8.258], ["Ni", 1.175, 1.622, 8.264], ["Al", 5.936, 1.683, 8.313], ["Al", 5.955, 9.715, 8.355], ["Al", 9.274, 7.685, 8.564], ["Ni", 4.676, 7.676, 8.566], ["Ni", 4.599, 11.777, 8.629], ["Ni", 4.611, 3.635, 8.92], ["Al", 9.432, 3.619, 8.921], ["Al", 3.327, 5.674, 9.374], ["Al", 3.366, 9.68, 9.391], ["Ni", 8.137, 5.655, 9.4], ["Al", 3.34, 1.578, 9.459], ["Ni", 8.19, 1.496, 9.469], ["Ni", 8.156, 9.771, 9.482], ["Ni", 2.021, 11.699, 9.744], ["Ni", 2.023, 7.655, 9.905], ["Al", 6.802, 7.666, 9.917], ["Ni", 2.107, 3.634, 9.944], ["Al", 6.838, 3.609, 9.985], ["Al", 6.782, 11.738, 9.999], ["Ni", 5.532, 5.642, 10.554], ["Al", 0.801, 9.695, 10.564], ["Al", 0.824, 1.576, 10.636], ["Al", 0.763, 5.637, 10.643], ["Ni", 5.507, 1.612, 10.681], ["Ni", 5.53, 9.685, 10.691], ["Ni", 8.958, 7.663, 11.118], ["Ni", 9.013, 11.711, 11.127], ["Al", 4.214, 7.659, 11.135], ["Al", 4.193, 11.717, 11.156], ["Ni", 8.949, 3.596, 11.264], ["Al", 4.225, 3.64, 11.269], ["Ni", 2.918, 5.663, 11.797], ["Ni", 2.95, 9.683, 11.799], ["Al", 7.671, 5.641, 11.82], ["Al", 7.684, 9.696, 11.827], ["Al", 7.683, 1.567, 11.856], ["Ni", 2.958, 1.611, 11.878], ["Al", 1.654, 11.71, 12.37], ["Al", 1.626, 7.671, 12.392], ["Ni", 6.355, 7.651, 12.395], ["Al", 1.645, 3.625, 12.429], ["Ni", 6.343, 11.71, 12.446], ["Ni", 6.392, 3.603, 12.477], ["Ni", 0.348, 9.696, 12.982], ["Al", 5.086, 5.64, 13.022], ["Ni", 0.364, 1.583, 13.029], ["Ni", 0.333, 5.648, 13.049], ["Al", 5.074, 9.68, 13.059], ["Al", 5.091, 1.589, 13.086], ["Al", 8.537, 7.674, 13.61], ["Al", 8.558, 11.711, 13.614], ["Ni", 3.78, 7.65, 13.632], ["Ni", 3.776, 11.71, 13.649], ["Al", 8.553, 3.608, 13.683], ["Ni", 3.803, 3.623, 13.699], ["Al", 2.491, 9.684, 14.235], ["Ni", 7.249, 9.705, 14.244], ["Ni", 7.248, 5.651, 14.247], ["Al", 2.494, 5.642, 14.25], ["Ni", 7.257, 1.564, 14.279], ["Al", 2.503, 1.59, 14.283], ["Al", 5.947, 7.667, 14.846], ["Ni", 1.199, 7.66, 14.851], ["Ni", 1.217, 11.715, 14.855], ["Al", 5.946, 11.711, 14.882], ["Ni", 1.224, 3.619, 14.897], ["Al", 5.97, 3.611, 14.898], ["Al", 9.408, 9.69, 15.443], ["Ni", 4.659, 5.635, 15.464], ["Al", 9.421, 1.587, 15.478], ["Ni", 4.647, 9.692, 15.479], ["Al", 9.403, 5.638, 15.481], ["Ni", 4.665, 1.585, 15.515], ["Ni", 8.105, 7.665, 16.06], ["Al", 3.356, 7.658, 16.069], ["Ni", 8.125, 11.713, 16.073], ["Al", 3.358, 11.713, 16.097], ["Al", 3.373, 3.614, 16.117], ["Ni", 8.127, 3.612, 16.121], ["Ni", 2.061, 9.679, 16.674], ["Al", 6.81, 9.689, 16.681], ["Al", 6.817, 5.636, 16.699], ["Ni", 2.068, 5.636, 16.699], ["Al", 6.824, 1.583, 16.716], ["Ni", 2.075, 1.593, 16.724]], "upper_crystal": {"fills_the_heights_above_A": 17.004, "vectors_A": [[0.0, 4.05, 0.0], [-9.498, 0.0, 0.0], [3.4538, -2.025, 0.6106]], "atoms_A": [["Ni", 8.976, 5.636, 17.92], ["Al", 6.817, 5.636, 16.699]]}}, "run_times": ["r²SCAN relaxation of the bulk, in our DFT code (2 atoms): 6 s on 16 vCPUs (AMD EPYC).", "search for the boundary's low forms, on the learned potentials NEP89, PET-MAD-XS and PET-MAD, 5 runs: 7,262 to 7,376 s each on 32 vCPUs (AMD EPYC, Intel Xeon).", "anneals by molecular dynamics, and relaxations with a learned potential, and not DFT, 3 runs (296 to 322 atoms): 634 to 660 s each on one shared H100.", "r²SCAN relaxation of a form of the boundary, in our DFT code, 12 runs (296 to 326 atoms): 13 to 20 s each on one H200.", "r²SCAN single points of the grains' perfect crystals, in our DFT code, 2 runs (2 atoms): 9 to 24 s each on one H200.", "r²SCAN single point of the bicrystal, in our DFT code, 2 runs (316 to 322 atoms): 58 to 66 s each on one H200.", "PBEsol relaxation of the bulk, in our DFT code (2 atoms): 6 s on 16 vCPUs (AMD EPYC).", "PBEsol single point of the bicrystal, in our DFT code (322 atoms): 56 s on one H200.", "PBEsol single points of the grains' perfect crystals, in our DFT code (2 atoms): 16 s on one H200.", "RPBE relaxation of the bulk, in our DFT code (2 atoms): 6 s on 16 vCPUs (AMD EPYC).", "RPBE single point of the bicrystal, in our DFT code (322 atoms): 39 s on one H200.", "RPBE single points of the grains' perfect crystals, in our DFT code (2 atoms): 16 s on one H200.", "r²SCAN transmission in our DFT code, 2 runs (456 to 462 atoms): 215 s each on one H200.", "PBEsol transmission in our DFT code (462 atoms): 173 s on one H200.", "LAK transmission in our DFT code (462 atoms): 286 s on one H200."]}